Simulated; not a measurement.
{"formula": "CuCdAlTe3", "space_group": "Cm", "property": "relaxed structure and formation energy", "method": {"name": "r²SCAN+rVV10", "program": "dft", "known_error": "On compounds with a large volume per atom in our tests, it missed measured formation enthalpies by 0.06 eV per atom and volumes by 1.7% on average. Its competing phases and elements may have used any of our builds. Put on one zero, their energies agreed within 0.13 meV per atom in nine of ten, but about one magnetic run in fifty ended in another state."}, "notes": ["A learned potential took the relaxation's first steps, and DFT finished it. No distortion of lower symmetry was looked for, except any that an order of spins or orbitals brings, so the crystal may be unstable against one.", "The values with spin–orbit coupling rest on a further run, with no atom moved. All the others leave it out.", "The hull is built from a list of measured and predicted phases of these elements, in the same method. Most of those were relaxed by a learned potential and then loosely by DFT, which in a few left the potential's cell as it was.", "In our tests the cohesive energies of 22 transition metals missed by 0.4 eV per atom on average, and a compound carries its elements' errors in proportion.", "A label such as Te1 counts that element's sites, in the structure's order.", "The formation energy is relative to fcc Cu, hcp Cd, fcc Al and trigonal Te.", "Our list of phases has no other structure of this formula, so none was compared.", "r²SCAN+rVV10 puts Cu's and Ag's filled d levels too high, so such a compound's gap is typically 0.6 to 1.1 eV too narrow, and can close."], "values": {"formation_energy_eV_per_atom": -0.422, "energy_above_hull_meV_per_atom": 16, "cohesive_energy_eV_per_atom": 3.21, "band_gap_eV": 0.99, "gap_is_direct": true, "least_direct_gap_eV": 0.99, "density_g_per_cm3": 5.52, "volume_Å3_per_atom": 29.35, "magnetic_order": "none", "formation_energy_with_spin_orbit_eV_per_atom": -0.412, "band_gap_with_spin_orbit_eV": 0.89, "least_direct_gap_with_spin_orbit_eV": 0.89, "dimensions_of_bonding": 3, "is_polar": true, "nearest_neighbours_Å": {"Cu–Te": 2.55, "Al–Te": 2.59, "Cd–Te": 2.8}, "neighbours": {"Cu": "4 Te (2 at 2.55 and 2 at 2.59 Å) [CuTe₄ tetrahedron, angles 106 to 117°]", "Cd": "4 Te (1 at 2.80, 2 at 2.81 and 1 at 2.85 Å) [CdTe₄ tetrahedron, angles 101 to 112°]", "Al": "4 Te (1 at 2.59, 1 at 2.61 and 2 at 2.69 Å) [AlTe₄ tetrahedron]", "Te1": "1 Cu at 2.59 Å, 2 Al at 2.69 Å and 1 Cd at 2.85 Å", "Te2": "2 Cu at 2.55 Å, 1 Al at 2.59 Å and 1 Cd at 2.80 Å", "Te3": "1 Cu at 2.59 Å, 1 Al at 2.61 Å and 2 Cd at 2.81 Å"}, "lowest_mixture_of_other_formulas": [{"formula": "CuAlTe2", "space_group": "I-42d", "share_of_atoms": 0.667, "formation_energy_eV_per_atom": -0.398, "structure_is_from": "the Materials Project"}, {"formula": "CdTe", "space_group": "F-43m", "share_of_atoms": 0.333, "formation_energy_eV_per_atom": -0.517, "structure_is_from": "the Materials Project"}], "energy_above_that_mixture_meV_per_atom": 16}, "structure": {"cell": {"a": 14.451, "b": 4.342, "c": 6.21, "beta": 115.33}, "sites": [["Cu", "2a", 0, 0, 0], ["Cd", "2a", 0.3326, 0, 0.3168], ["Al", "2a", 0.6598, 0, 0.6341], ["Te", "2a", 0.1513, 0, 0.8802], ["Te", "2a", 0.5046, 0, 0.2199], ["Te", "2a", 0.8347, 0, 0.606]], "relaxed_in": "r²SCAN+rVV10", "before_relaxation": {"source": "a calculated one, made by putting other elements into a structure from the Materials Project or the Crystallography Open Database and relaxing it with the learned potential PET-OMat", "space_group": "Cm", "cell": {"a": 14.641, "b": 4.41, "c": 6.275, "beta": 115.3}, "sites": [["Cu", "2a", 0, 0, 0], ["Cd", "2a", 0.3325, 0, 0.316], ["Al", "2a", 0.6597, 0, 0.6323], ["Te", "2a", 0.151, 0, 0.8772], ["Te", "2a", 0.5047, 0, 0.2182], ["Te", "2a", 0.8344, 0, 0.605]]}}, "notes_on_the_results": {"notes": ["Through its 4 Te, Cu shares corners with 2 Cu (Cu–Te–Cu 117°), 5 Cd and 5 Al. Through its 4 Te, Cd shares corners with 5 Cu, 2 Cd (Cd–Te–Cd 101°) and 5 Al. Through its 4 Te, Al shares corners with 5 Cu, 5 Cd and 2 Al (Al–Te–Al 108°).", "No moments survive from a start with parallel spins.", "The band gap is direct, at Γ."]}, "run_times": {"relaxation_and_ground_state": ["The learned potential PET-MAD, first guess at the structure, which DFT may not use (6 atoms): 11 s on 4 vCPUs (AMD EPYC).", "r²SCAN+rVV10 single point, 4 runs (6 atoms): from 6 s (64 k-points) to 61 s (288 k-points) on 4 vCPUs, summing to 96 s.", "r²SCAN+rVV10 relaxation (6 atoms, 120 k-points, 6 steps): 27 s on 4 vCPUs (Intel Xeon 6975P-C).", "r²SCAN+rVV10 single point with band energies, 2 runs (6 atoms, 135 k-points): 9 s (bands at 22 k-points) and 25 s (bands at 164 k-points) on 4 vCPUs (AMD EPYC).", "r²SCAN+rVV10+SOC single point with band energies (6 atoms, 64 k-points, bands at 11 k-points): 21 s on 4 vCPUs (Intel Xeon 6975P-C).", "Together these used 13 vCPU-minutes."]}}